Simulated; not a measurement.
{"formula": "IrCu2Zn", "space_group": "I-4m2", "property": "orbital make-up of the electronic states", "method": {"name": "r²SCAN, with Löwdin's projections of the states", "program": "our DFT code", "known_error": "In our tests on 61 crystals, our DFT code and VASP agreed within 0.05 eV on a centre and 1 point on a share nine times in ten, but another choice of orbitals often changes a share by 10 to 60% of itself, and typically moves a centre by 0.1 eV, or by 0.3 for an early metal's d and 0.7 for a metal's p."}, "notes": ["Our DFT code projects the states on free atoms' orbitals, made orthogonal by Löwdin's method, and our own script averages over energy, so counts and shares are approximate.", "A shell's centre is the mean energy of the middle 80% of its filled states, over all its element's atoms, and its marks are the means around their 10% and 90% points. Its count includes its share of the bonds, so a formally empty shell has one too.", "In our tests against measurement (in arXiv:1505.05245 and arXiv:2007.11150), r²SCAN put the d states of Zn and Cd 1.6 to 3.2 eV too high.", "Energies are from the Fermi level, and states are counted down to −12 eV, or −17 for Zn 3d. A shell may have gaps between its marks, so its centre is a mean and needn't be a level. Weight in a distant band can pull a mark far out, and the centre too.", "Densities of states are of both spins, and are converged to about 5%, except beside narrow peaks and in dips. Those at the Fermi level are averaged over about 0.1 eV, so beside a steep edge they take in its tail.", "The rest of the states lies in shells that aren't named, such as most elements' outer s, or in no orbital, as between the atoms. Most metals' empty p shells aren't projected on, so their neighbours' counts and shares take in part of that weight.", "These states are calculated without spin–orbit coupling, which would split Ir 5d."], "caution": "The crystal's structure or ground state is in some doubt; see the notes after the results.", "structure": {"cell": {"a": 3.786, "c": 7.078}, "sites": [["Ir", "2a", 0, 0, 0], ["Cu", "2b", 0, 0, 0.5], ["Cu", "2c", 0, 0.5, 0.25], ["Zn", "2d", 0, 0.5, 0.75]], "relaxed_in": "r²SCAN", "starting_structure": "a calculated one from the Alexandria database"}, "values": {"filled_shells": {"Ir 5d": {"electrons_per_atom": 8.5, "centre_eV": -2.38, "lower_mark_eV": -5.2, "upper_mark_eV": -0.5}, "Cu 3d": {"electrons_per_atom": 9.8, "centre_eV": -2.89, "lower_mark_eV": -4.3, "upper_mark_eV": -1.3}, "Zn 3d": {"electrons_per_atom": 10.0, "centre_eV": -7.25, "lower_mark_eV": -7.5, "upper_mark_eV": -6.3}}, "states_at_the_fermi_level_per_eV_per_atom": 0.46, "mean_states_per_eV_per_atom_in_ranges_from_the_fermi_level": {"−1.5 to 0 eV": 0.99, "−0.3 to 0 eV": 0.62, "0 to 0.3 eV": 0.37, "0 to 1.5 eV": 0.29}, "shares_at_the_fermi_level_percent": {"Ir 5d": 51, "Cu 3d": 21, "Zn 3d": 1, "the rest": 28}, "states_at_the_fermi_level_per_eV_per_atom_of_its_element": {"Ir 5d": 0.93, "Cu 3d": 0.19, "Zn 3d": 0.018}}, "ground_state": {"method": "r²SCAN", "program": "our DFT code", "energy_above_hull_meV_per_atom": 70, "magnetic_order": "none"}, "notes_on_the_results": {"notes": ["Within 1.5 eV of the Fermi level the density of states, per eV and atom and averaged over about 0.1 eV, is highest (1.63) at −0.90 eV. It stays above half of that from −1.28 to −0.53 eV. Within 1.5 eV of the Fermi level it is lowest (0.25) at +1.15 eV.", "The remaining notes are on the crystal's structure and ground state.", "Another structure of this formula, one from Alexandria in space group P4/mmm, lies 54 meV per atom below the crystal."]}, "run_times": {"this_property": ["Our DFT code, r²SCAN single point with density of states (4 atoms, 11×11×11 k-mesh, 20×20×20 k-mesh for the density of states): 82 s on 4 vCPUs (Intel Xeon)."]}}